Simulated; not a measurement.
{"formula": "Pb9(ClO4)2F16", "space_group": "R-3", "property": "refractive index and optical absorption", "method": {"name": "r²SCAN+rVV10 by independent particles, moved to HSE06's gap, without excitons, local fields, phonons or spin–orbit coupling", "program": "dft", "known_error": "In our tests on 54 crystals with direct gaps over 1.2 eV, it missed the refractive index measured below the gap by 3% on average, while Abbe numbers were about a quarter too high, and absorption near the edge was often only half the measured."}, "notes": ["Local fields would lower the index and the absorption most for light polarised perpendicular to its layers. In our tests on four layered semiconductors, that index less the one within the layers was 0.2 to 0.6 too high, so a large birefringence may be half the real one, and a small one many times too small or of the wrong sign. If p, d or f levels of Pb form a band edge, spin–orbit coupling mixes them, which can brighten a weak or forbidden transition, though not one that parity forbids.", "The onsets share the error of HSE06's gap. In our tests on ten halides of Tl or Pb, HSE06 without spin–orbit coupling missed the measured gap by 0.3 eV on average, either way.", "Coordinates of k are in the reciprocal axes of the conventional cell.", "The remaining notes are on the crystal's structure and ground state.", "The gap of a halide in r²SCAN+rVV10 is typically 25 to 35% too narrow, by our tests.", "With spin–orbit coupling a gap in r²SCAN+rVV10 is usually too narrow, so it needn't be nearer the real one than the gap without."], "caution": "Some of these results are doubtful; see the notes after them.", "values": {"refractive_index_at_long_wavelengths": 1.77, "electronic_permittivity": 3.15, "refractive_index_at_589_nm": 1.8, "birefringence_at_long_wavelengths": 0.006, "birefringence_at_589_nm": 0.007, "abbe_number": 41, "onset_of_direct_absorption_at_1_per_μm_eV": 6.19, "onset_above_band_gap_eV": 0.08, "onset_of_direct_absorption_at_10_per_μm_eV": 6.34, "direct_absorption_at_589_nm_per_μm": 0, "efficiency_of_an_ideal_solar_cell_0.5_μm_thick_by_direct_absorption_percent": 0.0}, "structure": {"cell": {"a": 7.328, "c": 36.784}, "sites": [["Pb", "3a", 0, 0, 0], ["Pb", "6c", 0, 0, 0.3419], ["Pb", "18f", 0.0088, 0.36, 0.4181], ["Cl", "6c", 0, 0, 0.1584], ["O", "6c", 0, 0, 0.198], ["O", "18f", 0.0359, 0.8337, 0.1454], ["F", "6c", 0, 0, 0.068], ["F", "6c", 0, 0, 0.2732], ["F", "18f", 0.0058, 0.2374, 0.5986], ["F", "18f", 0.0068, 0.3563, 0.3549]], "relaxed_in": "r²SCAN+rVV10", "starting_structure": "a measured one from the Crystallography Open Database"}, "ground_state": {"method": "r²SCAN+rVV10", "program": "dft", "energy_above_hull_meV_per_atom": 43, "magnetic_order": "none"}, "notes_on_the_results": {"notes": ["Every transition is moved up by 0.89 eV, which makes the least direct gap 6.18 eV, as in HSE06. The band gap in HSE06 is 6.11 eV, and without phonons nothing is absorbed between the two.", "The transition across r²SCAN+rVV10's least direct gap, at the zone-boundary point k = (0.5, 0, 0.5), is weak: its Kane energy 2|p|²/m is 0.23 eV, as a mean over polarisations (0.20 across c and 0.29 along c). The first transition at that point whose mean Kane energy is 1 eV or more lies 0.14 eV higher.", "The polarisations' onsets lie close together: their spread, from where one reaches 1 per μm to where all do, is 0.01 eV.", "Up to 13 eV, the mean ε₂, smoothed by 0.1 eV, has peaks of 4.2 at 7.0 eV and 5.0 at 9.2 eV.", "Spin–orbit coupling, which is left out, narrows the least direct gap by 0.35 eV, and may move the onsets by as much.", "The remaining notes are on the crystal's structure and ground state.", "The ground state's band edges weren't searched for again with spin–orbit coupling, so its gap with that may be too wide."]}, "run_times": {"this_property": ["HSE06 single point with band energies (35 atoms, 16 k-points, bands at 4 k-points): 56 s on 16 vCPUs (Intel Xeon 6975P-C).", "r²SCAN+rVV10 single point with independent-particle optics (35 atoms, 32 k-points, 266 bands, k·p interpolation between the k-points): 39 s on 16 vCPUs (AMD EPYC).", "r²SCAN+rVV10 single point with independent-particle optics (35 atoms, 32 k-points, 1 k-point for the optics, 71 empty bands): 28 s on 16 vCPUs (AMD EPYC).", "Together these used 33 vCPU-minutes."]}}